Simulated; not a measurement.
{"step": "SiBr2Cl2* → SiBrCl2* + Br*", "face": "ScSi(010)", "about": "Part of a network of reactions for the thermal atomic layer deposition of ScSi on itself. The slab was cut from the crystal at rev-vdW-DF2's lattice (a = 3.975, b = 9.870, c = 3.658 Å), and is 7.6 Å thick, with its lowest 50% of atoms held and Sc and Si outermost. In rev-vdW-DF2 it had the lowest surface energy of 26 endings of 9 low-index faces that aren't polar, each in its smallest cell, at chemical potentials midway between those of the film's equilibria with its two neighbouring solids. In rev-vdW-DF2's tests of this slab with Cl, CO and an adatom, a finer k-mesh than the energies' moved an energy of adsorption by up to 0.01 eV (0.6%), a wider cell (where the site was the same) by 0.007 eV (0.3%), and more held layers by 0.02 eV (1.1%), where the percentages are of those energies' mean size. Its low work function can bring the program's warning of density in the vacuum, but 7.5 Å more vacuum moved the energies of HN(CH₃)₂, CH₃ and Br by at most 0.001 eV (0.1% of their binding).", "method": "Plane-wave PAW DFT in our DFT code. rev-vdW-DF2 made the structures and vibrations, from starts that learned potentials proposed, and r²SCAN+rVV10, optB88-vdW and RPBE are single points on those structures. optB88-vdW is close kin to rev-vdW-DF2, so their agreement shows little, and RPBE has no dispersion, so it binds large fragments too weakly. A star marks what is adsorbed. Each fragment is alone in its cell on a clean face, where a film that grows is crowded and rough. Energies are electronic, with no zero-point energy unless they say so. The slab is Sc32Si32, with its lowest 32 atoms held, in a cell of 1.16 nm² by 27.5 Å, with a dipole correction. Its k-mesh is 2×2 shifted for structures and 3×3 for energies, which are extrapolated from a Gaussian smearing of 0.2 eV. Each energy had a search for lower electronic states. rev-vdW-DF2's also tested for a magnet, and the other methods have spin only where it found one. Wavenumbers are with the slab held still, so by the reduced mass the stretch of a bond to one of its atoms is too low, by up to about half where that atom is much the lighter. Reactants and products are each at their lowest found, and apart, from runs that aren't among those timed here. For a metal complex that any cycle doses, a whole silane, H2, O2, O3 and N2O, that is only among the forms in which it lands from the gas. Free molecules and solids were relaxed in rev-vdW-DF2 too, in cells and meshes of their own, and each method has one cutoff for them and the slab. Atoms count as bonded within 1.22 times the sum of their covalent radii plus 0.1 Å, and hollows of different stacking aren't told apart.", "search": "The learned potential PET-MAD began 18 scans and 40 guesses with the bonds half made, and refined the lowest, which it also tried at 24 other places. Another learned potential climbed from 32 copies of the lowest tops. DFT tried 3 of the lowest paths, and a lower one may exist. Moves between sites and conformers are taken to be faster than the step. One calculator jumped between all these structures, which is the likely cause of any warning on its trajectory's energy.", "known_errors": ["Against 15 barriers of small molecules on Ru, Rh, Ir and NiAl, derived from measurements (three are those of functionals that match molecular beams, one of them RPBE), the mean absolute error was 0.41 eV (46% of the mean size) in rev-vdW-DF2, 0.50 (55%) in r²SCAN+rVV10, 0.35 (39%) in optB88-vdW and 0.16 (18%) in RPBE. On average rev-vdW-DF2 put the 7 from the gas 0.56 eV (77%) too low, the 5 splittings on the surface 0.29 eV (31%) too low and the 3 recombinations 0.28 eV (22%) too high. In rev-vdW-DF2, 29 differences between them of over 0.2 eV (0.87 on average) were 58% off, and 86% had the right sign. So rev-vdW-DF2 missed our pass mark (0.2 eV and 25%, with differences under 50% off and 85% right in sign). RPBE met it. Trends between faces are barely tested. No measured case had a halogen, a precursor or a large ligand, or was on Mo or a silicide.", "A random 162 steps were searched again on PET-MAD alone, about three times as hard and from another seed. In rev-vdW-DF2 its top was over 0.1 eV lower (about 14% of a typical barrier) in 24, and that much higher in 11. Only 10 of the lower ones were converged saddles that lead to the products, and those were at most 0.5 eV lower.", "As a test of the program alone, VASP made r²SCAN+rVV10 single points on the same structures for 1099 steps of smaller fragments without spin. Its barriers differed from our DFT code's by a mean 0.004 eV (0.6% of their mean size), and by at most 0.03."], "outcome": "On the lowest proposed path DFT found no saddle, and its start relaxed straight to the products. The top is no stationary point: DFT relaxed it with its reacting coordinates held where PET-MAD's path was highest, and with springs on any other bond within the adsorbate that was about to part. Its distances from the slab were held too, as a first relaxation slid away from that point or was otherwise unsound.", "in_rev-vdW-DF2": {"apart": {"Br*": "Br to 2 Sc", "SiBrCl2*": "Cl to 1 Sc; Si to 1 Sc; Br to 2 Sc"}, "along_the_path": {"top": {"eV_against_the_top_on_the_structures_mesh": 0.0, "parting_Si2–Br5_Å": 2.28, "bonded": "Br to 1 Sc"}, "after": {"eV_against_the_top_on_the_structures_mesh": -3.64, "parting_Si2–Br5_Å": 3.58, "bonded": "Si to 1 Sc; Cl to 1 Sc; Br to 2 Sc (×2)"}}, "at_the_top": {"bonds_to_the_slab_Å": {"Br5–Sc(s)": [2.99]}, "own_bonds_Å": {"Cl1–Si2": 2.06, "Si2–Cl3": 2.07, "Si2–Br4": 2.23, "Si2–Br5": 2.28}, "bader_charge_e": -0.31, "bader_charges_e": {"Cl1": -0.72, "Si2": 2.48, "Cl3": -0.75, "Br4": -0.63, "Br5": -0.69}, "work_function_eV": {"clean": 2.93, "with_it": 3.36}, "d_band_centre_of_the_bonded_atoms_when_clean_eV": 1.38, "largest_move_of_a_slab_atom_Å": 0.06, "wavenumbers_cm-1": "23i 13i 9i 10 23 39 77 99 122 135 141 221 435 503 548", "structure_Å": "Cl1 0.00 0.00 5.87; Si2 -1.60 0.45 4.66; Cl3 -1.35 2.36 3.89; Br4 -3.53 0.33 5.77; Br5 -1.63 -1.02 2.92; Sc(s) -1.61 -0.13 0.06"}}, "notes": ["SiBr2Cl2* has no energy, as it relaxed to SiBrCl2* + Br*."], "doubts": ["Some of these results are doubtful; see the notes after them."], "notes_on_the_results": {"doubts": ["On PET-MAD the molecule broke as it landed in 98 of 112 tries, so it probably also has a faster way to split than this one."]}, "run_times": ["a search for a fragment's poses with the learned potential PET-MAD (69 atoms): 1,373 s on 16 vCPUs (Intel Xeon).", "a search for a step's saddles with the learned potential PET-MAD (69 atoms): 1,650 s on 16 vCPUs (AMD EPYC).", "rev-vdW-DF2 search for a saddle and its ends in our DFT code, with the learned potential PET-MAD choosing the steps, 3 runs (69 atoms): 782 to 1,985 s each on 16 vCPUs (AMD EPYC, Intel Xeon).", "rev-vdW-DF2 relaxation of a slab in our DFT code (64 atoms): 66 s on 16 vCPUs (Intel Xeon).", "rev-vdW-DF2 single point on a slab in our DFT code, with a search for lower electronic states, 3 runs (64 to 69 atoms): 44 to 597 s each on 16 vCPUs (Intel Xeon).", "r²SCAN+rVV10 single point on a slab in our DFT code, with a search for lower electronic states, 2 runs (64 to 69 atoms): 309 to 354 s each on 16 vCPUs (Intel Xeon).", "optB88-vdW single point on a slab in our DFT code, with a search for lower electronic states, 2 runs (64 to 69 atoms): 57 to 131 s each on 16 vCPUs (Intel Xeon).", "RPBE single point on a slab in our DFT code, with a search for lower electronic states, 2 runs (64 to 69 atoms): 38 to 91 s each on 16 vCPUs (AMD EPYC, Intel Xeon).", "searches for saddles and their ends with a learned potential, and not DFT (69 atoms): 30 s on one shared H100.", "rev-vdW-DF2 relaxation of a held top in our DFT code, with the learned potential PET-MAD choosing the steps, 2 runs (69 atoms): 83 to 87 s each on 16 vCPUs (Intel Xeon).", "rev-vdW-DF2 force constants of an adsorbate by finite differences in our DFT code (69 atoms): 603 s on 16 vCPUs (AMD EPYC)."]}